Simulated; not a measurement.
{"formula": "TlAuUTe3", "space_group": "P2_1/m", "property": "magnetic ground state among collinear orders", "method": {"name": "r²SCAN+rVV10", "program": "dft", "known_error": "On compounds of Ce, Yb and the actinides in our tests, it told rightly whether a magnet has a net moment or is an antiferromagnet in 29 of 41, and gave moments to 30 of 43 that have no magnetic order. Its competing phases and elements may have used any of our builds. Put on one zero, their energies agreed within 0.13 meV per atom in nine of ten, but about one magnetic run in fifty ended in another state."}, "notes": ["The moments are spins alone, and a site's is that within a sphere whose radius is about 0.4 of its atom's shortest bond.", "A label such as Te1 counts that element's sites, in the structure's order.", "The values with spin–orbit coupling rest on a further run, with no atom moved and the spins started along c. All the others leave it out. A small change in an actinide's spin doesn't show that the coupling matters little.", "The polarisation is averaged over about 0.1 eV.", "A partly filled 5f shell has several states in r²SCAN, and a calculation can end in one that is up to 0.1 eV per atom above the lowest, with another gap and another ranking of the magnetic orders. In our tests, r²SCAN's volumes for metals with moments on uranium ran from 4% too small to 7% too large.", "The moments on uranium are the spins alone, without the orbital moment, which opposes the spin and is usually as large or larger. The real moments on uranium, and their order, may be quite different, and in many such metals they vanish.", "r²SCAN+rVV10 can give a metal moments that are too large, or that the real one lacks, and can choose the wrong order."], "caution": "Some of these results are doubtful; see the notes after them.", "structure": {"cell": {"a": 9.414, "b": 4.338, "c": 10.043, "beta": 108.17}, "sites": [["Tl", "2e", 0.1994, 0.25, 0.237], ["Au", "2e", 0.0899, 0.25, 0.5884], ["U", "2e", 0.6853, 0.25, 0.1661], ["Te", "2e", 0.0995, 0.25, 0.8702], ["Te", "2e", 0.552, 0.25, 0.84], ["Te", "2e", 0.7599, 0.25, 0.4812]], "relaxed_in": "r²SCAN+rVV10", "starting_structure": "a calculated one from the Alexandria database"}, "values": {"magnetic_order": "ferromagnetic", "kind_of_order_is_decided_in_this_method": false, "net_moment_μB_per_formula_unit": 2.09, "magnetisation_T": 0.12, "site_moments_μB": {"Au": -0.03, "U": 2.27, "Te1": -0.07, "Te2": -0.11, "Te3": -0.07}, "spin_polarisation_at_fermi_level_percent": 74, "with_spin_orbit": {"sizes_of_spin_moments_μB": {"U": 2.05}, "net_spin_moment_μB_per_formula_unit": 1.93}, "without_it_on_the_same_k_points": {"sizes_of_spin_moments_μB": {"U": 2.2}, "net_spin_moment_μB_per_formula_unit": 2.03}, "list_of_orders": [{"order": "parallel spins", "energy_meV_per_magnetic_atom": 0}, {"order": "spins opposed in none of the U–U pairs at 4.34 Å, none at 4.55 Å, all at 7.75 Å and none at 7.95 Å", "energy_meV_per_magnetic_atom": 0.8}, {"order": "spins opposed in none of the U–U pairs at 4.34 Å, none at 4.55 Å, none at 7.75 Å and all at 7.95 Å", "energy_meV_per_magnetic_atom": 1.0}, {"order": "spins opposed in none of the U–U pairs at 4.34 Å, none at 4.55 Å, all at 7.75 Å and all at 7.95 Å", "energy_meV_per_magnetic_atom": 2.3}, {"order": "spins opposed in all of the U–U pairs at 4.34 Å, half at 4.55 Å, half at 7.75 Å and half at 7.95 Å", "energy_meV_per_magnetic_atom": 34}]}, "ground_state": {"method": "r²SCAN+rVV10", "program": "dft", "energy_above_hull_meV_per_atom": 21}, "notes_on_the_results": {"notes": ["By their coarse meshes of k-points, the list's energies can be several meV off.", "The magnetic order is undecided, since the lowest states are too close to rank with confidence. One of them has opposed spins and no net moment, and the values are for another.", "This is the lowest state found from 11 collinear starts. The list's distances and energies, per U, are from rougher runs with fewer k-points, on the structure relaxed from parallel spins. With the two compared states relaxed and with the full k-points, the best other state lies 1.2 meV per U higher. The list leaves out further states, from +7.4 up.", "It isn't a half-metal: the minority spin has a gap of 1.10 eV, but the Fermi level lies 0.06 eV below it. DFT can miss strong correlation in the 5f bands of uranium, so the real states at the Fermi level may be quite different."]}}